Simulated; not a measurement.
{"film": "amorphous In–Ga–Zn oxide (In:Ga:Zn = 1:1:4)", "defect": "one added H", "method": "Plane-wave PAW DFT in VASP 6.6.1, with the potentials In_d, Ga_d_GW, Zn, O and H, at 450 eV, in a periodic amorphous cell of about 72 metal atoms, made self-consistent at the one k-point (¼, ¼, ¼). Each run begins with a rough one in PBEsol, which in a charged cell gives a BRMIX warning, as it starts from neutral atoms. Every run is a single point at a structure that r²SCAN relaxed in our DFT code, in a cell that a learned potential had quenched. A defect's structure is a minimum from a search about one site. It needn't be the lowest there, nor its charge the stable one. The cell has one defect for about 100 O, and a uniform background cancels any charge. Its O are matched to the perfect film's by the least movement, which also names any vacant site, and a distance from the defect is from the nearest of that site and its H. r²SCAN and LAK are meta-GGAs, and HSE06 is a screened hybrid. A shift is a core electron's binding energy, as XPS sees it, less its element's mean in the perfect cell. An initial-state shift has no hole, and is that of the depth of r²SCAN's 1s level, for the metals too. A shift with the hole comes from the cost in total energy of taking an electron from one atom's O 1s, In 3d, Ga 2p or Zn 2p shell and out of the cell, while the valence electrons relax, without spin, and the atoms and the other core electrons are held. That cost less the 1s level's depth is set against its mean over eight O, or two atoms of that metal, drawn at random from the perfect cell, and the difference is added to the initial-state shift. A defect's cell is aligned with the perfect one on the levels of the half of the atoms that lie furthest from the defect. The atoms described are any hydroxyl's O, the nearest metal to any H on metal and, where electrons are trapped, the nearby metal or pair of metals whose spheres gain most s electrons in r²SCAN. Beside an H, those must also match the metals that hold the electrons in our DFT code. If that leaves no O or no metal, the most changed one is added, which is that within 4 Å whose 1s level the defect moves most, up or down. In, Ga and Zn count as bonded to O within 2.65, 2.35 and 2.5 Å, and to H within 2.45, 2.2 and 2.25, and H to O within 1.3.", "film's_making": "The film is modelled by 6 cubic, periodic and stoichiometric cells of 156 atoms, with no surface and no hydrogen of their own. A learned potential cooled each from a melt, at 10 K/ps from 1,900 to 700 K, at no pressure. 2 more of this film's cells were dropped for beginning to crystallise. r²SCAN relaxed the cells to zero pressure, though a cube keeps a shear stress of about 1 GPa, and aged them: it put a vacancy (neutral, and +2) or a proton at each O, or a hydride beside each metal atom, relaxed, undid that and relaxed again, and kept any form that was over 0.04 eV lower with no O–O or metal–metal bond. A wider search can still find lower ones. A sputtered or ALD film isn't made so, and its structure may differ.", "known_errors": "An initial-state shift can have the wrong sign beside a defect: in our first 450 or so defects, r²SCAN's hole added 0.4 to 1.0 eV at a hydroxyl, and took 0.3 to 1.0 eV from a metal with trapped electrons, 0.2 ± 0.1 from a hydride's metal and 0.1 ± 0.2 from an O beside a vacancy. Beside a charged defect that was alone, with no free carriers, the shifts would be roughly 0.2 eV higher for each positive charge and lower for each negative one, which can be 100% of them, and that isn't added. The few drawn atoms leave the zero of the shifts with a hole unsure by about 0.04 eV, or 8% of a shift of 0.5 eV. In five defects' cells, a cutoff of 600 eV or four k-points moved r²SCAN's shifts by at most 0.01 eV, or 2% of their mean size. Between gases, such shifts were within about 5% of those of PySCF with all electrons, though each metal had only two or three gases. No larger cell was tried, and no second code has repeated a film.", "lab_check": "Against hydroxyls' measured O 1s shifts in eight crystalline hydroxides and oxyhydroxides, r²SCAN's were 14% (0.16 eV) off on average, mostly too small, which passes our bar of 25%. LAK's and HSE06's were 12% off. In amorphous InGaZnO₄, ZnGa₂O₄ and ZnAl₂O₄, seven separations of O 1s from a metal's line, less the same in that metal's own oxide, were 92% (0.23 eV) off in r²SCAN, which misses that bar, though the sources themselves scatter by 0.1 to 0.3 eV. The shifts of metal–metal bonds in GaSe and InSe had the right sign and were 33% too small, but are too few for a test. No shift at a vacancy or a hydride was checked.", "series": "XPS shifts: added H atoms in amorphous In–Ga–Zn oxide (In:Ga:Zn = 1:1:4)", "cell": {"name": "cell 1, site 83", "atoms_with_no_defect": "In12 Ga12 Zn48 O84", "side_Å": 12.49, "film's_density_g/cm³": 5.7}, "charge": "−1", "hydrogen_is": "a hydroxyl", "atoms_within_4_Å_of_the_defect_or_described_below,_by_their_numbers_in_this_cell,_xyz_in_Å": "H 156: 0.00 0.00 0.00; O 117: -0.82 0.06 -0.52; O 128: 1.71 -0.17 -0.92; Zn 53: 0.34 -0.93 -2.19; Zn 54: -1.25 2.06 -0.52; Ga 23: -2.39 -0.56 0.33; O 111: 0.84 0.33 2.49; O 83: 1.10 -2.20 1.17; Ga 17: 2.48 -1.38 0.22; O 88: 0.48 2.83 -0.86; O 130: -1.97 -2.36 0.30; In 0: 2.52 1.70 -0.89; Ga 21: 0.74 -1.43 2.83; Zn 40: -0.20 -3.45 0.49; O 112: -1.19 -2.36 -2.45; O 77: -3.08 -0.15 1.97; O 145: 0.14 0.31 -3.69; O 84: 3.45 -0.27 1.34; O 118: 2.41 2.71 0.94; Zn 71: 2.67 1.22 2.34; O 85: -3.71 -0.05 -0.78; Zn 57: 0.60 3.68 0.88; In 3: -2.68 2.21 1.63; Zn 35: 0.11 1.84 3.37; O 115: 1.63 -2.39 -2.62; O 73: -2.50 2.29 -2.03; O 125: -0.99 -1.90 3.33", "about_this_form": ["In r²SCAN this form's highest filled level lies over the conduction edge or within 0.3 eV of it, so in a larger cell the band may take its electrons.", "Its H is bonded as at charge +1, and metals nearby trap the two further electrons. Except in Ga-rich films with no In, such forms nearly always lie over their site's form at +1 in HSE06, even with the Fermi level at the conduction edge.", "The film doesn't go back once this defect is undone, so its changes include a lasting rearrangement."], "atoms": [{"line": "O 1s of atom 117", "is": "a hydroxyl's O", "neighbours_(and_how_many_O_each_metal_has)": "Ga at 1.89 Å (4 O), Zn at 2.05 Å (3 O), Zn at 2.26 Å (5 O); H at 0.976 Å", "from_the_defect_Å": 0.98, "in_the_perfect_film": "Ga at 1.90 Å (4 O), Zn at 2.04 Å (4 O), Zn at 2.08 Å (4 O), In at 2.17 Å (5 O)", "moved_from_there_Å": 2.02, "initial-state_shift_in_r²SCAN_eV": 0.84, "of_which_the_change_from_the_perfect_film_eV": 0.53, "shift_with_the_hole_eV": {"r²SCAN": 1.49, "LAK": 1.59, "HSE06": 1.5}}, {"line": "In 3d of atom 3", "is": "a metal with a share of the trapped electrons", "neighbours": "O at 2.10, 2.20, 2.30 and 2.42 Å; nearest metal Zn at 2.58 Å", "from_the_defect_Å": 3.84, "in_the_perfect_film": "O at 2.05, 2.11, 2.11, 2.17 and 2.24 Å; nearest metal Zn at 2.91 Å", "moved_from_there_Å": 0.53, "s_electrons_gained_in_r²SCAN": 0.14, "initial-state_shift_in_r²SCAN_eV": -0.04, "of_which_the_change_from_the_perfect_film_eV": -0.21, "shift_with_the_hole_eV": {"r²SCAN": -0.49, "LAK": -0.51, "HSE06": -0.56}}, {"line": "Zn 2p of atom 54", "is": "a metal with a share of the trapped electrons", "neighbours": "O at 1.92, 1.98 and 2.05 Å; nearest metal In at 2.58 Å", "from_the_defect_Å": 2.47, "in_the_perfect_film": "O at 1.89, 1.99, 1.99 and 2.04 Å; nearest metal Ga at 2.77 Å", "moved_from_there_Å": 0.56, "s_electrons_gained_in_r²SCAN": 0.06, "initial-state_shift_in_r²SCAN_eV": 0.51, "of_which_the_change_from_the_perfect_film_eV": 0.34, "shift_with_the_hole_eV": {"r²SCAN": -0.18, "LAK": -0.29, "HSE06": -0.24}}], "other_atoms_within_4_Å": {"columns": "the atom (and its neighbours), its distance from the defect in Å, its initial-state shift in r²SCAN, and the change in that from the perfect film, in eV", "rows": ["O 128 (InGaZn) 1.95 -0.30 -0.27", "Zn 53 (5 O, was 4 O) 2.40 -0.34 -0.13", "Ga 23 (4 O) 2.48 -0.05 -0.39", "O 111 (GaZn2) 2.65 -0.54 -0.19", "O 83 (Ga2Zn) 2.72 0.05 0.03", "Ga 17 (4 O) 2.85 -0.26 0.01", "O 88 (InZn3) 3.00 -0.23 -0.07", "O 130 (Ga2Zn2) 3.09 0.26 -0.19", "In 0 (5 O) 3.17 0.02 -0.12", "Ga 21 (4 O) 3.26 -0.14 0.03", "Zn 40 (4 O) 3.49 0.18 0.11", "O 112 (GaZn3) 3.60 0.16 -0.11", "O 77 (InGaZn2) 3.66 0.06 -0.04", "O 145 (In2Zn2) 3.70 0.05 -0.04", "O 84 (GaZn3) 3.71 -0.04 0.05", "O 118 (InGaZn2) 3.74 0.15 0.04", "Zn 71 (5 O) 3.75 -0.34 0.24", "O 85 (GaZn2) 3.79 -0.87 -0.57", "Zn 57 (4 O) 3.83 -0.01 0.06", "Zn 35 (4 O) 3.84 0.01 0.06", "O 115 (InZn3) 3.90 -0.86 -0.01", "O 73 (InZn3) 3.95 -0.06 -0.16", "O 125 (GaZn3) 3.96 0.29 0.00"]}, "initial-state_shifts_in_r²SCAN_of_the_cell's_83_O_other_than_a_hydroxyl's": {"mean_change_from_the_perfect_film_of_the_14_within_4_Å_eV": -0.11, "greatest_eV": {"here": 0.79, "at_the_same_sites_in_the_perfect_film": 0.8}, "number_over_+0.8_eV": {"here": 0, "at_the_same_sites_in_the_perfect_film": 1}}, "rough_addition_to_the_shifts_beside_the_defect_if_it_were_alone,_with_no_background_or_free_carriers,_as_a_point_charge_in_the_film's_calculated_static_permittivity_eV": -0.22, "mean_seconds_for_one_hole_on_16_vCPUs,_with_the_last_two_starting_from_r²SCAN's_orbitals": {"the start in PBEsol": 184, "r²SCAN": 329, "LAK": 323, "HSE06": 2202}, "run_times": ["r²SCAN ground state, with core levels and field gradients, in VASP, 2 runs (156 to 157 atoms): 424 to 739 s each on 16 vCPUs (AMD EPYC, Intel Xeon).", "single points with a core hole in r²SCAN, then LAK, then HSE06, in VASP, 3 runs (157 atoms): 2,812 to 3,370 s each on 16 vCPUs (AMD EPYC, Intel Xeon).", "LAK ground state, with core levels and field gradients, in VASP (157 atoms): 651 s on 16 vCPUs (Intel Xeon).", "HSE06 ground state, with core levels and field gradients, in VASP (157 atoms): 3,309 s on 16 vCPUs (Intel Xeon)."]}